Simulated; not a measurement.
{"material": "amorphous SiO₂/largely crystalline HfO₂ with an oxide layer of 75% Zr and 25% Nd", "family": "dipole layers between amorphous silica and largely crystalline hafnia", "design": {"dopant": "Zr", "codopant": "Nd", "share": 25}, "added_cations_1e14_per_cm2": {"Nd": 1.81, "Zr": 5.44}, "method": "Learned potentials made this structure. NEP89 quenched the two films, and PET-MAD relaxed them, and then, with every mass set to 25 u, melted the middle of the stack at 5000 K, held it at 3200 K for 4.5 ps, cooled it to 1400 K in 9 ps and then to 100 K, and relaxed it. r²SCAN in our DFT code at 500 eV (PAW, Γ point, dipole correction) then relaxed it for up to 12 steps, towards 0.12 eV/Å. Atoms tagged 0 stayed where the potentials put them, and those tagged 2 moved as one body. The undoped stacks' and crystalline oxides' values were calculated beforehand in our DFT code, with the same PAW files. A threshold shift is the vacuum step of a blank, which is the same stack with a layer of HfO₂, less this stack's. The learned potential is poor for open 4f shells, so it melted La in place of Nd, and only the DFT relaxation tells the two apart. There Nd is trivalent, with its 4f electrons held in the core, so their levels are left out of the gap.", "check_against_measurements": "This method missed its check: for six elements, differences between mean shifts were 0.32 V off, where 0.25 was allowed and predicting no change gives 0.44. That supports a large change's direction, and not its size. The other quantities are unchecked. No measured shift was compared for Nd. No measured shift was compared for Zr.", "limits": "There is no silicon channel, gate metal or fixed charge, and the layer was put at the interface by hand. The potentials have no explicit long-range electrostatics. PET-MAD's energies favour large dipoles more than r²SCAN's do, so it probably exaggerates differences between layers. The slab's free faces can set its gap. The melt's height is fixed by an assumed volume for each oxide, which the added thickness mostly repeats.", "note": "This is one small glass. Its step scatters from glass to glass by 0.6 to 1.2 V, depending on the layer, so only the mean of many is a prediction. A state's shares are as our DFT code divides it among the atoms, and another division would give other shares.", "caution": "Some of these results are doubtful; see the notes after them.", "zero_of_the_shifts": "The blank only adds HfO₂ to HfO₂, which should shift nothing, yet its vacuum step lies 0.26 ± 0.05 V from that of the stack with no layer, for an unknown cause. So the zero of these shifts is unsure by about that much, and those from the blank were mostly more negative than the measured ones. This layer's mean shift is negative from the blank and positive from the stack with no layer, so the calculation doesn't show which way it moves a threshold.", "threshold_shift_of_all_cells_V": {"mean": -0.208, "standard_error": 0.073, "cells": 128, "mean_from_the_stack_with_no_layer": 0.056}, "r2SCAN": {"vacuum_step_hafnia_less_silica_eV": -1.106, "slab_gap_eV": 4.271, "highest_filled_state_shares": {"O": 0.96, "Si": 0.0, "Hf": 0.04, "Zr": 0.0, "Nd": 0.0}, "lowest_empty_state_shares": {"O": 0.36, "Si": 0.0, "Hf": 0.3, "Zr": 0.33, "Nd": 0.0}, "threshold_shift_V": -0.17, "largest_force_left_eV_per_angstrom": 0.105, "dopants": {"Nd": {"effective_coordination_number": 4.36, "oxygen_bond_angstrom": 2.323, "share_of_its_oxygens_on_Si": 1.0, "share_of_its_oxygens_on_Hf": 0.11}, "Zr": {"effective_coordination_number": 5.23, "oxygen_bond_angstrom": 2.092, "share_of_its_oxygens_on_Si": 0.35, "share_of_its_oxygens_on_Hf": 0.58}}, "Si_O_Si_bridges": 38, "oxygens_on_one_Si": 19, "O_O_bonds": 0}, "structure_from_the_learned_potentials": {"cell_angstrom": [10.5, 10.5, 29.0], "elements": "O O O O O O Si O Si Si Si O O O O O Si Si Si O O O O O O Si Si Si O O O Si O O O O Si O O O O Si O O O O Si Si O O Si Si O O Si O O O O O Si Si Si Si O O O Si O O O Si O O Hf O O Hf Hf Hf O O O Hf O O O O Hf O O O Hf O O Hf O O O O Hf O Hf O O Hf O O O O O O Hf Hf Hf O Hf Hf O O O Hf Hf O Hf O O O Hf O Hf O O O O O O O O Hf Hf O O Hf Zr O Zr O Nd Zr O O O Nd Zr O Zr O O O O O O O O O Zr", "tags": "01000110010010111010110110011101111010000110111101110000110000011010101022221112112112212212212122211122122221112211111112221112121121212122221111111111111111111111111", "positions_angstrom": [[2.609, 7.785, 8.128], [7.055, 8.775, 11.561], [5.663, 5.964, 8.345], [4.306, 8.141, 6.179], [8.296, 1.01, 6.016], [8.925, 9.396, 9.862], [0.06, 10.393, 15.145], [8.242, 5.737, 7.34], [5.286, 4.387, 8.278], [0.224, 3.756, 11.856], [10.488, 8.053, 6.293], [6.395, 3.799, 7.269], [1.328, 5.728, 9.026], [2.153, 3.563, 5.559], [5.066, 3.721, 9.744], [0.793, 0.222, 10.326], [2.415, 4.595, 13.582], [8.825, 5.439, 5.853], [1.293, 7.332, 8.97], [3.838, 4.085, 7.616], [4.012, 1.433, 9.064], [2.73, 8.803, 13.385], [0.274, 1.742, 5.849], [0.48, 2.272, 12.328], [5.595, 8.833, 14.28], [6.728, 1.001, 6.346], [0.624, 3.317, 6.094], [5.256, 5.621, 13.168], [7.753, 7.046, 9.59], [9.635, 9.589, 14.087], [6.477, 1.127, 7.974], [5.329, 0.535, 8.925], [8.693, 10.342, 18.391], [6.117, 0.434, 10.325], [5.236, 2.035, 14.354], [6.797, 8.0, 7.364], [1.071, 4.154, 9.131], [1.538, 8.068, 5.776], [9.853, 0.628, 8.044], [2.889, 5.972, 6.104], [6.051, 10.086, 5.922], [4.321, 8.572, 13.255], [2.362, 3.359, 9.652], [4.785, 4.361, 5.2], [3.688, 2.178, 11.559], [1.582, 4.722, 12.185], [3.783, 2.715, 10.065], [10.11, 10.344, 9.421], [9.567, 6.902, 5.556], [10.429, 3.891, 10.254], [6.164, 10.122, 11.686], [8.28, 8.097, 10.7], [9.976, 4.324, 5.524], [4.895, 9.647, 8.244], [7.15, 6.618, 8.157], [6.222, 2.207, 5.362], [5.967, 5.328, 14.629], [1.234, 7.915, 10.444], [7.487, 4.775, 5.09], [0.604, 3.731, 7.648], [3.409, 4.463, 6.082], [5.507, 8.925, 6.926], [6.265, 3.812, 5.649], [6.748, 1.545, 14.116], [0.158, 9.479, 16.464], [0.049, 7.833, 7.945], [4.525, 7.007, 12.808], [2.859, 7.511, 6.544], [9.246, 7.427, 11.751], [9.984, 9.557, 5.944], [6.896, 0.491, 12.856], [9.77, 0.587, 6.437], [8.806, 3.504, 21.896], [1.813, 8.755, 21.902], [7.057, 10.169, 22.381], [3.557, 1.109, 23.91], [7.179, 7.723, 19.677], [1.673, 2.141, 16.056], [1.685, 1.436, 19.894], [5.308, 2.256, 23.484], [10.408, 2.512, 19.778], [5.556, 5.462, 18.286], [3.562, 8.8, 23.861], [0.128, 9.363, 18.406], [7.706, 2.885, 14.079], [1.81, 6.033, 22.093], [7.059, 6.36, 23.905], [0.093, 0.032, 20.197], [7.058, 4.919, 22.379], [1.809, 3.505, 21.898], [5.348, 0.155, 18.198], [5.311, 3.502, 21.897], [3.558, 10.168, 22.384], [7.089, 5.244, 20.29], [8.808, 8.753, 21.899], [6.894, 3.862, 18.638], [0.06, 6.36, 23.907], [5.307, 0.782, 22.095], [7.059, 1.11, 23.905], [8.726, 4.771, 15.584], [0.429, 4.206, 18.682], [4.825, 8.228, 18.869], [8.807, 2.257, 23.481], [3.56, 3.551, 23.855], [10.431, 5.337, 20.272], [1.811, 7.504, 23.485], [1.809, 0.783, 22.094], [0.058, 1.111, 23.908], [3.56, 6.358, 23.906], [7.578, 8.445, 16.606], [8.431, 2.522, 18.054], [4.997, 2.99, 18.937], [0.058, 10.17, 22.383], [3.559, 4.919, 22.379], [8.789, 6.454, 19.891], [9.6, 4.618, 12.654], [5.378, 1.286, 19.903], [3.648, 4.447, 18.301], [7.102, 2.431, 20.121], [3.19, 8.389, 16.508], [6.526, 5.33, 12.234], [5.309, 7.505, 23.481], [1.809, 2.256, 23.483], [0.058, 8.801, 23.859], [5.364, 6.602, 19.913], [3.796, 5.261, 16.348], [6.98, 10.441, 20.253], [8.808, 0.78, 22.093], [3.408, 9.456, 18.127], [5.307, 8.754, 21.896], [4.922, 3.678, 15.479], [8.696, 5.246, 18.214], [5.309, 6.031, 22.091], [9.581, 7.654, 18.466], [7.056, 8.802, 23.855], [3.506, 0.423, 20.197], [7.059, 3.553, 23.857], [3.472, 2.785, 16.695], [0.056, 3.552, 23.854], [0.058, 4.92, 22.38], [8.809, 7.505, 23.484], [8.809, 6.032, 22.093], [1.842, 5.522, 17.991], [8.756, 1.322, 19.766], [8.94, 6.643, 16.495], [7.4, 0.641, 15.325], [6.887, 9.279, 18.437], [0.263, 6.785, 16.041], [2.148, 0.738, 12.307], [2.284, 6.636, 16.282], [4.648, 9.689, 12.063], [1.869, 8.587, 18.909], [10.022, 1.383, 15.576], [0.808, 7.412, 12.62], [7.998, 5.15, 13.652], [0.263, 3.371, 16.836], [7.56, 9.079, 14.672], [6.524, 3.409, 16.617], [2.184, 3.214, 19.095], [2.096, 6.014, 14.297], [8.265, 7.081, 14.491], [1.788, 0.66, 17.996], [4.044, 4.5, 13.347], [1.577, 0.464, 14.777], [2.073, 3.286, 14.454], [3.761, 5.384, 20.165], [8.65, 2.781, 16.068]]}, "structure_after_r2SCAN": {"cell_angstrom": [10.5, 10.5, 29.0], "elements": "O O O O O O Si O Si Si Si O O O O O Si Si Si O O O O O O Si Si Si O O O Si O O O O Si O O O O Si O O O O Si Si O O Si Si O O Si O O O O O Si Si Si Si O O O Si O O O Si O O Hf O O Hf Hf Hf O O O Hf O O O O Hf O O O Hf O O Hf O O O O Hf O Hf O O Hf O O O O O O Hf Hf Hf O Hf Hf O O O Hf Hf O Hf O O O Hf O Hf O O O O O O O O Hf Hf O O Hf Zr O Zr O Nd Zr O O O Nd Zr O Zr O O O O O O O O O Zr", "tags": "01000110010010111010110110011101111010000110111101110000110000011010101022221112112112212212212122211122122221112211111112221112121121212122221111111111111111111111111", "positions_angstrom": [[2.609, 7.785, 8.128], [6.915, 8.82, 11.535], [5.663, 5.964, 8.345], [4.306, 8.141, 6.179], [8.296, 1.01, 6.016], [8.836, 9.444, 9.877], [-0.414, 10.487, 15.066], [8.242, 5.737, 7.34], [5.286, 4.387, 8.278], [-0.178, 3.802, 11.769], [10.488, 8.053, 6.293], [6.395, 3.799, 7.269], [1.311, 5.737, 9.048], [2.153, 3.563, 5.559], [5.019, 3.704, 9.737], [0.684, 0.267, 10.396], [1.987, 4.662, 13.548], [8.825, 5.439, 5.853], [1.284, 7.334, 8.944], [3.838, 4.085, 7.616], [3.955, 1.473, 8.96], [2.383, 9.022, 13.21], [0.274, 1.742, 5.849], [0.162, 2.348, 12.273], [5.147, 8.88, 14.182], [6.728, 1.001, 6.346], [0.624, 3.317, 6.094], [4.799, 5.678, 13.083], [7.724, 7.068, 9.599], [9.109, 9.754, 14.02], [6.477, 1.127, 7.974], [5.276, 0.57, 8.884], [8.217, 10.452, 18.286], [6.012, 0.505, 10.314], [4.748, 2.051, 14.306], [6.797, 8.0, 7.364], [1.005, 4.17, 9.136], [1.538, 8.068, 5.776], [9.853, 0.628, 8.044], [2.889, 5.972, 6.104], [6.051, 10.086, 5.922], [3.953, 8.644, 13.093], [2.288, 3.391, 9.693], [4.785, 4.361, 5.2], [3.581, 2.106, 11.501], [1.11, 4.848, 12.179], [3.716, 2.702, 10.035], [10.034, 10.382, 9.451], [9.567, 6.902, 5.556], [10.256, 3.923, 10.142], [5.93, 10.111, 11.618], [8.176, 8.152, 10.714], [9.976, 4.324, 5.524], [4.895, 9.647, 8.244], [7.15, 6.618, 8.157], [6.222, 2.207, 5.362], [5.504, 5.361, 14.534], [1.19, 7.968, 10.386], [7.487, 4.775, 5.09], [0.604, 3.731, 7.648], [3.409, 4.463, 6.082], [5.507, 8.925, 6.926], [6.265, 3.812, 5.649], [6.272, 1.576, 14.105], [-0.289, 9.511, 16.343], [0.049, 7.833, 7.945], [4.01, 7.045, 12.732], [2.859, 7.511, 6.544], [9.12, 7.496, 11.791], [9.984, 9.557, 5.944], [6.486, 0.46, 12.899], [9.77, 0.587, 6.437], [8.312, 3.613, 21.79], [1.319, 8.864, 21.797], [6.562, 10.278, 22.276], [3.062, 1.218, 23.805], [6.688, 7.815, 19.566], [1.199, 2.2, 16.04], [1.192, 1.518, 19.8], [4.814, 2.365, 23.378], [9.931, 2.605, 19.715], [5.057, 5.56, 18.199], [3.068, 8.909, 23.756], [-0.363, 9.451, 18.289], [7.221, 2.914, 14.024], [1.315, 6.142, 21.988], [6.565, 6.469, 23.8], [-0.392, 0.122, 20.089], [6.564, 5.028, 22.274], [1.315, 3.614, 21.793], [4.864, 0.254, 18.094], [4.817, 3.611, 21.792], [3.063, 10.277, 22.279], [6.596, 5.337, 20.193], [8.314, 8.862, 21.794], [6.394, 3.959, 18.556], [-0.435, 6.468, 23.802], [4.812, 0.89, 21.99], [6.564, 1.219, 23.8], [8.257, 4.836, 15.468], [-0.075, 4.284, 18.594], [4.342, 8.328, 18.758], [8.313, 2.366, 23.376], [3.065, 3.66, 23.75], [9.933, 5.434, 20.166], [1.316, 7.613, 23.38], [1.314, 0.892, 21.989], [-0.437, 1.22, 23.803], [3.066, 6.467, 23.801], [7.117, 8.52, 16.534], [8.0, 2.676, 17.996], [4.507, 3.084, 18.871], [-0.436, 10.279, 22.278], [3.064, 5.028, 22.274], [8.295, 6.547, 19.782], [9.073, 4.555, 12.471], [4.888, 1.368, 19.799], [3.155, 4.522, 18.231], [6.61, 2.515, 20.019], [2.71, 8.468, 16.4], [6.081, 5.449, 12.148], [4.815, 7.614, 23.376], [1.314, 2.365, 23.378], [-0.437, 8.91, 23.754], [4.875, 6.702, 19.812], [3.316, 5.313, 16.276], [6.493, 10.532, 20.147], [8.314, 0.889, 21.988], [2.938, 9.552, 18.004], [4.812, 8.862, 21.791], [4.437, 3.718, 15.401], [8.183, 5.363, 18.106], [4.815, 6.14, 21.986], [9.118, 7.744, 18.382], [6.562, 8.911, 23.75], [3.015, 0.515, 20.095], [6.564, 3.662, 23.752], [3.015, 2.84, 16.65], [-0.439, 3.661, 23.749], [-0.436, 5.029, 22.275], [8.315, 7.614, 23.379], [8.315, 6.141, 21.988], [1.361, 5.608, 17.939], [8.273, 1.421, 19.669], [8.465, 6.721, 16.388], [6.9, 0.713, 15.35], [6.405, 9.372, 18.327], [-0.201, 6.823, 15.954], [1.887, 0.904, 12.327], [1.804, 6.708, 16.241], [4.411, 9.6, 11.826], [1.395, 8.72, 18.801], [9.565, 1.443, 15.603], [0.728, 7.444, 12.467], [7.563, 5.222, 13.54], [-0.197, 3.492, 16.727], [7.124, 9.17, 14.586], [6.038, 3.481, 16.546], [1.682, 3.29, 18.998], [1.71, 6.101, 14.244], [7.773, 7.153, 14.409], [1.294, 0.78, 17.867], [3.595, 4.544, 13.216], [1.1, 0.568, 14.688], [1.69, 3.352, 14.411], [3.27, 5.487, 20.08], [8.178, 2.864, 15.997]]}, "notes_on_the_results": {"known_limit": "Where our DFT code holds a lanthanide's 4f shell in the core, it uses pslibrary's PAW files with an added f projector. That projector was set by agreement with VASP, so a repeat in VASP isn't wholly independent. "}, "run_times": ["melt and quench of 2 cells with the learned potential PET-MAD, 64 runs (167 atoms): 2,151 to 5,577 s each on 4 vCPUs (AMD EPYC, Intel Xeon).", "r²SCAN relaxation in our DFT code, 128 runs (167 atoms): 138 to 775 s each on 16 vCPUs (AMD EPYC, Intel Xeon).", "HSE06 single point in our DFT code, 4 runs (167 atoms): 468 to 963 s each on 16 vCPUs (AMD EPYC, Intel Xeon)."]}